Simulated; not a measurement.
{"formula": "SrNi9P5", "space_group": "P6_3/mmc", "property": "Bader charges", "method": {"name": "r²SCAN, with Bader's analysis of the density", "program": "our DFT code", "known_error": "In our tests on over 100 crystals, our DFT code's and VASP's mean charges of an element differed by 0.01 e in the median, and by about 0.3 e at most, in perchlorates, where our DFT code's match a calculation with all the electrons."}, "notes": ["Sites are numbered by element in the order of the structure's list, and are given only where an element's atoms differ by 0.05 e or more.", "A Bader charge is not an oxidation state: in a salt it's usually smaller, and in an alloy it also counts how the atoms share the space.", "Our own script averages the atoms' charges, and gives any maximum of the density on a bond between two like atoms of a non-metal or metalloid to those atoms.", "Electrons between the atoms, as in an electride, count as an atom's unless the density has a maximum there."], "structure": {"cell": {"a": 6.458, "c": 10.688}, "sites": [["Sr", "2a", 0, 0, 0], ["Ni", "6h", 0.2029, 0.4058, 0.25], ["Ni", "12k", 0.4642, 0.9284, 0.6077], ["P", "4f", "1/3", "2/3", 0.0611], ["P", "6h", 0.8263, 0.6526, 0.25]], "relaxed_in": "r²SCAN", "starting_structure": "a calculated one from the Materials Project"}, "values": {"mean_charges_e": {"Sr": 1.48, "Ni": 0.07, "P": -0.43}, "charges_of_unlike_sites_e": {"P1": -0.53, "P2": -0.36}, "mean_basin_volumes_Å3": {"Sr": 18.2, "Ni": 11.1, "P": 15.0}}, "ground_state": {"method": "r²SCAN", "program": "our DFT code", "energy_above_hull_meV_per_atom": 0, "magnetic_order": "none"}, "run_times": {"this_property": ["Our DFT code, r²SCAN single point with Bader charges (30 atoms, 320 k-points): 33 s on 16 vCPUs (AMD EPYC)."]}}